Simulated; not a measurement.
{"formula": "C17H17NO2S", "space_group": "P-1", "property": "Bader charges", "method": {"name": "r²SCAN+rVV10, with Bader's analysis of the density", "program": "our DFT code", "known_error": "In our tests on over 100 crystals, our DFT code's and VASP's mean charges of an element differed by 0.01 e in the median, and by about 0.3 e at most, in perchlorates, where our DFT code's match a calculation with all the electrons."}, "notes": ["Sites are numbered by element in the order of the structure's list, and are given only where an element's atoms differ by 0.05 e or more.", "A Bader charge is not an oxidation state: in a salt it's usually smaller, and in an alloy it also counts how the atoms share the space.", "Our own script averages the atoms' charges, and gives any maximum of the density on a bond between two like atoms of a non-metal or metalloid to those atoms.", "The remaining notes are on the crystal's structure and ground state.", "In a crystal of molecules, the gap in r²SCAN+rVV10 was typically 35 to 45% narrower than by G₀W₀ in our tests."], "structure": {"cell": {"a": 5.709, "b": 9.707, "c": 13.102, "alpha": 71.62, "beta": 89.63, "gamma": 89.58}, "sites": [["C", "2i", -0.0029, 0.3812, 0.4283], ["C", "2i", 0.0245, 0.4173, 0.3178], ["C", "2i", 0.1145, 0.5806, 0.8646], ["C", "2i", 0.083, 0.8459, 0.1231], ["C", "2i", 0.151, 0.6121, 0.7461], ["C", "2i", 0.1766, 0.7921, 0.2255], ["C", "2i", 0.1968, 0.049, 0.3367], ["C", "2i", 0.2096, 0.6831, 0.5216], ["C", "2i", 0.2202, 0.8357, 0.0377], ["C", "2i", 0.2486, 0.7147, 0.4062], ["C", "2i", 0.3574, 0.6754, 0.6959], ["C", "2i", 0.3878, 0.7102, 0.5855], ["C", "2i", 0.3991, 0.7255, 0.243], ["C", "2i", 0.4118, 0.2257, 0.0444], ["C", "2i", 0.4386, 0.6781, 0.3566], ["C", "2i", 0.4447, 0.773, 0.0523], ["C", "2i", 0.4681, 0.2854, 0.8439], ["H", "2i", 0.0904, 0.107, 0.8901], ["H", "2i", 0.0091, 0.5081, 0.1032], ["H", "2i", 0.136, 0.4042, 0.4762], ["H", "2i", 0.2792, 0.5526, 0.9083], ["H", "2i", 0.1295, 0.1545, 0.3366], ["H", "2i", 0.0446, 0.6765, 0.8817], ["H", "2i", 0.1849, 0.4691, 0.2805], ["H", "2i", 0.1526, 0.8775, 0.9566], ["H", "2i", 0.3002, 0.0571, 0.2648], ["H", "2i", 0.271, 0.1458, 0.0577], ["H", "2i", 0.2973, 0.9991, 0.4095], ["H", "2i", 0.3295, 0.3308, 0.0351], ["H", "2i", 0.297, 0.3367, 0.8301], ["H", "2i", 0.4964, 0.6982, 0.7443], ["H", "2i", 0.4123, 0.3838, 0.6025], ["H", "2i", 0.4797, 0.8045, 0.8837], ["H", "2i", 0.4518, 0.2392, 0.4526], ["O", "2i", 0.1656, 0.0956, 0.5609], ["O", "2i", 0.1823, -0.0024, 0.7593], ["N", "2i", 0.0778, 0.7851, 0.3269], ["S", "2i", 0.0491, 0.0598, 0.663]], "relaxed_in": "r²SCAN+rVV10", "starting_structure": "a measured one from the Crystallography Open Database"}, "values": {"mean_charges_e": {"C": 0.0, "H": 0.06, "O": -1.38, "N": -1.3, "S": 3.05}, "charges_of_unlike_sites_e": {"C1": -0.03, "C2": -0.05, "C3": -0.02, "C4": -0.01, "C5": -0.02, "C6": 0.28, "C7": -0.2, "C8": 0.0, "C9": -0.05, "C10": 0.27, "C11": -0.04, "C12": -0.05, "C13": -0.01, "C14": -0.02, "C15": 0.0, "C16": -0.01, "C17": -0.03, "H1": 0.09, "H2": 0.03, "H3": 0.05, "H4": 0.02, "H5": 0.11, "H6": 0.03, "H7": 0.06, "H8": 0.06, "H9": 0.09, "H10": 0.03, "H11": 0.12, "H12": 0.01, "H13": 0.06, "H14": 0.03, "H15": 0.08, "H16": 0.03, "H17": 0.09}, "mean_basin_volumes_Å3": {"C": 10.5, "H": 6.4, "O": 18.4, "N": 12.1, "S": 5.8}}, "ground_state": {"method": "r²SCAN+rVV10", "program": "our DFT code", "energy_above_hull_meV_per_atom": 178, "magnetic_order": "none"}, "notes_on_the_results": {"notes": ["The remaining notes are on the crystal's structure and ground state.", "Its volume ends 8% smaller than in the measured structure from which it began. The calculation leaves out thermal and zero-point expansion."]}, "run_times": {"this_property": ["Our DFT code, r²SCAN+rVV10 single point with Bader charges (76 atoms, 72 k-points): 68 s on 16 vCPUs (Intel Xeon)."]}}